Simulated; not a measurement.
{"material": "amorphous SiO₂/largely crystalline HfO₂ with an oxide layer of 75% Ga and 25% Ti", "family": "dipole layers between amorphous silica and largely crystalline hafnia", "design": {"dopant": "Ga", "codopant": "Ti", "share": 25}, "added_cations_1e14_per_cm2": {"Ga": 5.44, "Ti": 1.81}, "method": "Learned potentials made this structure. NEP89 quenched the two films, and PET-MAD relaxed them, and then, with every mass set to 25 u, melted the middle of the stack at 5000 K, held it at 3200 K for 4.5 ps, cooled it to 1400 K in 9 ps and then to 100 K, and relaxed it. r²SCAN at 500 eV (PAW, Γ point, dipole correction) then relaxed it for up to 12 steps, towards 0.12 eV/Å. Atoms tagged 0 stayed where the potentials put them, and those tagged 2 moved as one body. The undoped stacks' and crystalline oxides' values were calculated beforehand in the DFT code, with the same PAW files. A threshold shift is the vacuum step of a blank, which is the same stack with a layer of HfO₂, less this stack's.", "check_against_measurements": "This method missed its check: for six elements, differences between mean shifts were 0.32 V off, where 0.25 was allowed and predicting no change gives 0.44. That supports a large change's direction, and not its size. The other quantities are unchecked. No measured shift was compared for Ga. Measured with Ti alone, in other stacks: about +0.25 V for 1 nm of its oxide (Maeng et al., Applied Physics Letters 96, 082905, 2010).", "limits": "There is no silicon channel, gate metal or fixed charge, and the layer was put at the interface by hand. The potentials have no explicit long-range electrostatics. PET-MAD's energies favour large dipoles more than r²SCAN's do, so it probably exaggerates differences between layers. The slab's free faces can set its gap. The melt's height is fixed by an assumed volume for each oxide, which the added thickness mostly repeats.", "note": "This is one small glass. Its step scatters from glass to glass by 0.6 to 1.2 V, depending on the layer, so only the mean of many is a prediction. A state's shares are as the DFT code divides it among the atoms, and another division would give other shares.", "zero_of_the_shifts": "The blank only adds HfO₂ to HfO₂, which should shift nothing, yet its vacuum step lies 0.26 ± 0.05 V from that of the stack with no layer, for an unknown cause. So the zero of these shifts is unsure by about that much, and those from the blank were mostly more negative than the measured ones.", "threshold_shift_of_all_cells_V": {"mean": 0.077, "standard_error": 0.066, "cells": 128, "mean_from_the_stack_with_no_layer": 0.342}, "r2SCAN": {"vacuum_step_hafnia_less_silica_eV": -1.053, "slab_gap_eV": 4.042, "highest_filled_state_shares": {"Si": 0.0, "O": 0.95, "Hf": 0.05, "Ga": 0.0, "Ti": 0.0}, "lowest_empty_state_shares": {"Si": 0.0, "O": 0.27, "Hf": 0.18, "Ga": 0.02, "Ti": 0.53}, "threshold_shift_V": -0.725, "largest_force_left_eV_per_angstrom": 0.079, "dopants": {"Ga": {"effective_coordination_number": 4.21, "oxygen_bond_angstrom": 1.872, "share_of_its_oxygens_on_Si": 0.24, "share_of_its_oxygens_on_Hf": 0.71}, "Ti": {"effective_coordination_number": 4.01, "oxygen_bond_angstrom": 1.818, "share_of_its_oxygens_on_Si": 0.25, "share_of_its_oxygens_on_Hf": 0.38}}, "Si_O_Si_bridges": 44, "oxygens_on_one_Si": 8, "O_O_bonds": 0}, "structure_from_the_learned_potentials": {"cell_angstrom": [10.5, 10.5, 29.0], "elements": "Si O O Si O O O O O O O O O O Si O O O O Si O Si O Si O O O Si O O Si O Si Si O O O O O Si O O Si Si Si Si Si O O O O O O Si Si O O O Si Si Si Si O O O O O O Si Si O O O O O Hf O O Hf Hf O O O Hf Hf O Hf O Hf O O Hf O O O O O O O O O O Hf Hf O Hf O Hf Hf Hf O O Hf O O O O O O O O Hf O O O O O O Hf O O Hf O Hf Hf O Hf O Hf Hf Hf O O O O Ga O O O Ti O Ga Ga Ti O O O O O O Ga O Ga O Ga", "tags": "011000001100101101111111010100100110011011101011111001101100001100000110122221121212221222111222221221211121111121112211121121211222111122212122111111111111111111111", "positions_angstrom": [[5.218, 5.362, 8.191], [1.148, 5.854, 11.628], [8.478, 3.63, 9.653], [4.324, 3.213, 6.302], [1.137, 1.319, 6.118], [6.629, 0.207, 6.32], [0.399, 10.289, 8.272], [4.559, 6.758, 7.632], [2.651, 3.827, 10.57], [1.941, 1.457, 12.518], [2.836, 3.386, 5.66], [2.194, 7.564, 6.848], [0.718, 8.092, 10.182], [7.838, 1.337, 8.438], [1.485, 3.203, 9.569], [9.332, 6.156, 10.289], [4.456, 1.588, 6.431], [8.994, 9.38, 9.795], [3.676, 6.183, 11.373], [0.472, 1.496, 11.862], [5.597, 5.56, 9.727], [4.339, 9.895, 9.669], [3.385, 0.317, 10.601], [5.762, 2.855, 11.944], [0.028, 6.51, 5.7], [10.262, 0.003, 11.871], [10.154, 7.907, 7.853], [0.042, 6.918, 11.119], [5.563, 3.87, 5.426], [4.366, 4.037, 7.725], [3.453, 4.481, 14.63], [4.326, 9.26, 6.48], [7.028, 4.199, 6.128], [9.478, 4.869, 9.304], [9.964, 7.604, 12.438], [3.38, 8.829, 8.844], [7.637, 2.713, 6.336], [5.395, 9.269, 10.767], [4.562, 1.858, 12.334], [1.472, 2.885, 6.397], [2.761, 4.511, 13.181], [7.73, 9.321, 12.033], [6.222, 8.694, 12.048], [0.607, 7.782, 6.53], [2.534, 5.06, 11.67], [0.201, 0.11, 6.651], [8.82, 10.17, 11.186], [5.442, 4.443, 12.046], [10.032, 2.511, 12.704], [4.719, 1.923, 18.719], [5.862, 9.116, 13.614], [1.792, 2.91, 7.988], [9.182, 0.542, 6.339], [5.253, 5.855, 11.271], [7.734, 2.196, 9.802], [9.522, 5.233, 7.749], [6.27, 2.543, 10.438], [0.739, 1.963, 10.311], [10.381, 8.952, 9.085], [7.81, 1.194, 6.836], [5.103, 0.162, 6.872], [3.623, 8.076, 7.419], [0.476, 4.422, 9.564], [8.269, 1.186, 10.956], [5.194, 0.178, 8.48], [0.514, 9.245, 5.816], [6.644, 5.122, 7.423], [0.252, 3.848, 5.924], [9.777, 5.136, 6.162], [3.359, 0.748, 12.196], [2.481, 5.115, 15.774], [8.309, 4.967, 5.44], [5.127, 8.291, 17.909], [5.476, 8.513, 21.749], [5.477, 5.794, 21.565], [1.98, 7.049, 23.146], [1.978, 5.795, 21.565], [2.037, 8.678, 17.815], [10.412, 2.872, 18.3], [5.474, 1.793, 23.138], [3.663, 3.941, 19.951], [3.724, 0.5, 23.503], [0.028, 4.142, 19.913], [7.225, 9.631, 22.035], [0.226, 4.386, 22.052], [1.974, 3.268, 21.756], [8.282, 1.099, 16.682], [7.223, 2.941, 23.572], [8.973, 1.794, 23.141], [8.976, 3.272, 21.76], [8.494, 2.321, 18.229], [1.814, 7.542, 19.669], [9.557, 5.761, 14.696], [7.225, 8.195, 23.569], [1.97, 0.545, 21.551], [8.98, 5.8, 21.571], [8.973, 0.546, 21.552], [1.978, 8.516, 21.748], [4.567, 3.974, 17.214], [0.224, 2.94, 23.574], [5.474, 0.543, 21.551], [2.245, 6.254, 18.036], [3.726, 4.383, 22.045], [2.823, 1.622, 19.676], [7.767, 6.974, 18.932], [5.673, 7.527, 19.68], [3.728, 8.197, 23.567], [0.702, 10.362, 18.042], [6.193, 3.561, 15.155], [5.491, 6.574, 16.497], [7.091, 9.152, 19.992], [9.27, 9.778, 17.894], [5.477, 7.047, 23.147], [3.722, 7.512, 20.097], [3.537, 10.172, 19.807], [10.306, 6.937, 19.491], [7.223, 0.499, 23.508], [3.729, 5.752, 23.52], [4.273, 10.364, 16.12], [10.419, 1.312, 16.814], [0.435, 9.283, 19.88], [3.727, 9.632, 22.031], [7.255, 4.359, 19.925], [6.978, 5.012, 16.305], [7.227, 5.752, 23.525], [3.897, 7.657, 15.593], [8.977, 8.518, 21.757], [9.671, 4.73, 17.554], [8.976, 5.39, 19.392], [5.476, 3.268, 21.753], [0.234, 5.753, 23.528], [1.973, 1.793, 23.139], [7.089, 10.0, 16.574], [4.147, 1.826, 16.761], [5.437, 3.874, 19.113], [5.426, 5.852, 18.523], [0.228, 9.634, 22.033], [0.221, 0.499, 23.508], [8.979, 7.05, 23.153], [8.913, 8.573, 19.418], [7.226, 4.386, 22.05], [0.78, 1.36, 19.387], [3.724, 2.941, 23.569], [0.231, 8.196, 23.567], [6.13, 7.068, 11.895], [2.825, 4.598, 17.63], [6.835, 2.771, 13.221], [6.75, 7.602, 15.569], [2.045, 3.028, 17.913], [7.416, 9.258, 15.019], [8.238, 0.592, 14.59], [4.232, 9.255, 14.639], [3.792, 9.57, 17.96], [10.127, 7.393, 14.261], [4.914, 5.242, 14.785], [9.092, 8.63, 15.001], [6.165, 2.001, 16.339], [1.171, 7.738, 15.088], [3.99, 2.937, 14.958], [8.371, 3.088, 15.307], [8.797, 4.811, 15.97], [2.671, 0.69, 17.753], [8.601, 2.116, 13.691], [3.434, 10.011, 13.21], [2.251, 7.144, 16.354]]}, "structure_after_r2SCAN": {"cell_angstrom": [10.5, 10.5, 29.0], "elements": "Si O O Si O O O O O O O O O O Si O O O O Si O Si O Si O O O Si O O Si O Si Si O O O O O Si O O Si Si Si Si Si O O O O O O Si Si O O O Si Si Si Si O O O O O O Si Si O O O O O Hf O O Hf Hf O O O Hf Hf O Hf O Hf O O Hf O O O O O O O O O O Hf Hf O Hf O Hf Hf Hf O O Hf O O O O O O O O Hf O O O O O O Hf O O Hf O Hf Hf O Hf O Hf Hf Hf O O O O Ga O O O Ti O Ga Ga Ti O O O O O O Ga O Ga O Ga", "tags": "011000001100101101111111010100100110011011101011111001101100001100000110122221121212221222111222221221211121111121112211121121211222111122212122111111111111111111111", "positions_angstrom": [[5.218, 5.362, 8.191], [1.115, 5.875, 11.605], [8.437, 3.637, 9.655], [4.324, 3.213, 6.302], [1.137, 1.319, 6.118], [6.629, 0.207, 6.32], [0.399, 10.289, 8.272], [4.559, 6.758, 7.632], [2.64, 3.858, 10.526], [1.929, 1.47, 12.489], [2.836, 3.386, 5.66], [2.194, 7.564, 6.848], [0.752, 8.093, 10.14], [7.838, 1.337, 8.438], [1.479, 3.199, 9.556], [9.318, 6.172, 10.251], [4.456, 1.588, 6.431], [8.99, 9.375, 9.779], [3.65, 6.213, 11.331], [0.474, 1.504, 11.808], [5.604, 5.563, 9.714], [4.328, 9.899, 9.644], [3.355, 0.334, 10.53], [5.705, 2.834, 11.865], [0.028, 6.51, 5.7], [10.254, 0.017, 11.834], [10.154, 7.907, 7.853], [0.03, 6.938, 11.066], [5.563, 3.87, 5.426], [4.366, 4.037, 7.725], [3.493, 4.452, 14.524], [4.326, 9.26, 6.48], [7.028, 4.199, 6.128], [9.453, 4.861, 9.301], [9.919, 7.712, 12.315], [3.38, 8.829, 8.844], [7.637, 2.713, 6.336], [5.388, 9.25, 10.708], [4.542, 1.81, 12.271], [1.472, 2.885, 6.397], [2.727, 4.517, 13.118], [7.724, 9.29, 11.994], [6.214, 8.67, 11.973], [0.607, 7.782, 6.53], [2.506, 5.088, 11.624], [0.201, 0.11, 6.651], [8.813, 10.162, 11.171], [5.356, 4.41, 11.975], [10.03, 2.557, 12.579], [4.706, 1.925, 18.543], [5.827, 9.14, 13.494], [1.792, 2.91, 7.988], [9.182, 0.542, 6.339], [5.219, 5.848, 11.246], [7.707, 2.194, 9.791], [9.522, 5.233, 7.749], [6.219, 2.526, 10.36], [0.767, 1.923, 10.254], [10.381, 8.952, 9.085], [7.81, 1.194, 6.836], [5.103, 0.162, 6.872], [3.623, 8.076, 7.419], [0.436, 4.386, 9.577], [8.223, 1.173, 10.952], [5.194, 0.178, 8.48], [0.514, 9.245, 5.816], [6.644, 5.122, 7.423], [0.252, 3.848, 5.924], [9.777, 5.136, 6.162], [3.319, 0.732, 12.124], [2.591, 5.074, 15.717], [8.309, 4.967, 5.44], [5.186, 8.262, 17.627], [5.533, 8.57, 21.416], [5.534, 5.851, 21.231], [2.036, 7.106, 22.813], [2.035, 5.852, 21.231], [2.066, 8.656, 17.496], [10.486, 2.892, 17.966], [5.531, 1.85, 22.805], [3.74, 4.146, 19.577], [3.781, 0.557, 23.169], [0.091, 4.163, 19.589], [7.282, 9.688, 21.702], [0.283, 4.443, 21.719], [2.03, 3.325, 21.423], [8.306, 1.069, 16.468], [7.28, 2.997, 23.239], [9.03, 1.85, 22.807], [9.033, 3.328, 21.426], [8.558, 2.36, 17.962], [1.868, 7.596, 19.383], [9.491, 5.766, 14.374], [7.282, 8.252, 23.235], [2.026, 0.602, 21.218], [9.037, 5.856, 21.237], [9.03, 0.603, 21.218], [2.035, 8.572, 21.415], [4.716, 3.906, 16.97], [0.281, 2.997, 23.24], [5.531, 0.599, 21.217], [2.295, 6.237, 17.88], [3.783, 4.44, 21.712], [2.807, 1.574, 19.384], [7.833, 7.0, 18.562], [5.718, 7.513, 19.401], [3.784, 8.254, 23.234], [0.725, 10.37, 17.7], [6.22, 3.539, 15.069], [5.573, 6.58, 16.251], [7.143, 9.165, 19.678], [9.265, 9.872, 17.625], [5.534, 7.104, 22.814], [3.784, 7.535, 19.821], [3.546, 10.134, 19.5], [10.364, 6.976, 19.212], [7.28, 0.556, 23.174], [3.786, 5.809, 23.186], [4.304, 10.333, 15.916], [10.46, 1.343, 16.494], [0.476, 9.326, 19.55], [3.784, 9.688, 21.698], [7.358, 4.41, 19.614], [7.045, 4.995, 16.173], [7.284, 5.809, 23.192], [3.935, 7.593, 15.375], [9.034, 8.575, 21.424], [9.795, 4.764, 17.223], [9.072, 5.437, 19.038], [5.533, 3.324, 21.42], [0.291, 5.809, 23.195], [2.03, 1.85, 22.806], [7.092, 9.943, 16.344], [4.166, 1.804, 16.564], [5.577, 3.841, 18.851], [5.468, 5.828, 18.269], [0.285, 9.69, 21.7], [0.278, 0.555, 23.175], [9.036, 7.107, 22.82], [8.947, 8.595, 19.105], [7.283, 4.442, 21.717], [0.77, 1.35, 19.067], [3.781, 2.998, 23.235], [0.288, 8.253, 23.233], [6.124, 7.042, 11.86], [3.018, 4.593, 17.691], [6.807, 2.762, 13.097], [6.852, 7.52, 15.259], [2.168, 3.003, 17.686], [7.472, 9.222, 14.819], [8.256, 0.573, 14.385], [4.205, 9.204, 14.469], [3.821, 9.516, 17.659], [10.134, 7.412, 14.118], [4.964, 5.2, 14.61], [9.204, 8.674, 14.959], [6.212, 1.927, 16.184], [1.24, 7.6, 14.855], [3.995, 2.896, 14.792], [8.378, 3.078, 15.115], [8.832, 4.813, 15.693], [2.675, 0.663, 17.485], [8.57, 2.115, 13.5], [3.363, 9.946, 13.066], [2.303, 6.998, 16.137]]}, "run_times": ["melt and quench of 2 cells with the learned potential PET-MAD, 64 runs (165 atoms): 2,139 to 5,651 s each on 4 vCPUs (AMD EPYC, Intel Xeon).", "r²SCAN relaxation, 128 runs (165 atoms): 107 to 778 s each on 16 vCPUs (AMD EPYC, Intel Xeon).", "HSE06 single point, 4 runs (165 atoms): 545 to 797 s each on 16 vCPUs (AMD EPYC)."]}